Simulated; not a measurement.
{"material": "amorphous Si₅₄Mg₂₇B₁₀Ca₉ oxynitride with 23% N", "nominal_atomic_percent": {"B": 4.12, "Ca": 3.71, "Mg": 11.13, "N": 13.52, "O": 45.26, "Si": 22.26}, "how_its_cells_were_made": "The learned potential PET-MAD-S 1.6 cooled 6 melts of about 102 atoms (starting temperature 3800 to 4300 K) at 100 to 120 K/ps, with its pressure corrected to DFT's, to 45% of their starting temperature, and then to 300 K in a few ps. VASP, in r²SCAN+rVV10 without spin, then relaxed each glass's atoms and volume at 0 K. Springs kept the hot anions from pairing. So fast a quench leaves more disorder than a real glass has, and the composition may really crystallise or unmix.", "cell": "Number 3 of 6. One cell's values scatter about the glass's.", "atoms_in_the_cell": {"B": 5, "Ca": 3, "Mg": 11, "N": 13, "O": 46, "Si": 22}, "structure": {"method": "A learned potential's quench, last relaxed in r²SCAN+rVV10 by our DFT code.", "cubic_cell_side_angstrom": 10.554, "positions_angstrom": {"B": [[0.15, 9.92, 10.09], [4.8, 8.1, 8.2], [9.05, 2.6, 9.96], [0.04, 6.12, 8.0], [4.93, 2.51, 1.58]], "Ca": [[0.66, 1.22, 7.29], [3.59, 0.72, 3.79], [8.08, 6.49, 6.82]], "Mg": [[4.43, 5.09, 4.05], [2.41, 7.05, 2.82], [3.34, 3.38, 6.21], [4.85, 6.65, 1.67], [9.86, 4.22, 2.03], [3.94, 10.39, 6.83], [9.5, 9.0, 7.93], [6.79, 0.64, 8.6], [1.44, 8.81, 5.4], [3.19, 1.35, 9.82], [7.54, 3.55, 7.72]], "N": [[7.77, 2.45, 9.47], [5.33, 1.4, 9.94], [4.08, 1.59, 5.9], [2.08, 10.15, 2.36], [8.54, 3.86, 5.91], [1.48, 9.29, 10.23], [1.12, 4.1, 1.04], [5.3, 6.66, 8.13], [6.14, 3.21, 1.22], [0.9, 3.06, 5.88], [6.25, 8.05, 5.08], [0.08, 4.72, 4.08], [5.45, 9.22, 7.58]], "O": [[2.67, 0.21, 8.28], [9.81, 7.15, 8.28], [5.98, 5.19, 2.98], [8.74, 1.43, 4.75], [10.4, 5.55, 6.72], [8.15, 3.54, 3.15], [3.14, 4.86, 7.61], [0.13, 10.29, 5.26], [10.09, 0.61, 2.74], [0.99, 7.34, 4.14], [7.32, 7.47, 2.61], [4.23, 7.15, 3.6], [6.0, 6.31, 0.19], [1.51, 2.14, 3.26], [10.44, 10.43, 8.85], [6.27, 0.07, 5.5], [3.2, 7.84, 1.29], [6.78, 9.97, 0.86], [9.67, 9.88, 0.48], [8.14, 8.88, 6.58], [6.36, 2.56, 4.65], [5.02, 4.75, 5.99], [6.55, 1.95, 7.19], [3.29, 5.37, 2.25], [0.95, 5.52, 8.85], [3.65, 2.94, 1.35], [10.21, 2.65, 9.15], [2.89, 3.99, 4.4], [3.96, 10.11, 0.38], [3.22, 5.1, 10.25], [3.53, 8.26, 8.74], [1.22, 1.42, 0.63], [7.58, 5.34, 8.6], [8.09, 5.17, 1.32], [1.34, 8.75, 7.33], [3.74, 7.01, 6.08], [9.54, 2.78, 0.69], [8.48, 9.45, 3.87], [8.87, 6.93, 4.62], [7.9, 9.68, 9.09], [2.06, 3.03, 9.28], [9.84, 6.6, 2.25], [5.07, 1.18, 2.05], [3.56, 9.29, 5.09], [8.33, 7.76, 0.29], [5.57, 4.07, 9.23]], "Si": [[7.7, 8.05, 4.09], [1.04, 0.89, 2.22], [0.64, 2.86, 10.54], [2.76, 4.39, 1.12], [8.15, 9.38, 0.07], [1.4, 3.45, 4.29], [10.26, 6.41, 3.85], [4.5, 7.95, 4.94], [2.18, 9.2, 8.64], [6.15, 5.67, 9.3], [6.99, 4.27, 2.2], [6.59, 9.24, 6.32], [7.97, 2.86, 4.66], [6.26, 2.84, 10.1], [2.61, 9.29, 1.0], [5.4, 0.28, 0.66], [9.53, 0.13, 4.19], [8.33, 6.79, 1.53], [10.19, 4.21, 5.8], [2.3, 4.66, 9.0], [4.38, 5.82, 6.99], [5.74, 1.61, 5.85]]}}, "density": {"method": "The volume that VASP's r²SCAN+rVV10 gave after the learned potential's quench.", "known_error": "It was 4% from the measured density (root mean square) in 45 oxide glasses and dense films.", "g_per_cm3": 2.79}, "thermal_conductivity": {"method": "Calculated by the harmonic theory of Allen and Feldman, in r²SCAN+rVV10 without spin, by our plane-wave PAW DFT code. That relaxed the cell's atoms again at its volume, to 0.003 eV/Å, and found its force constants by perturbation theory, at 500 eV and Γ. They were interpolated to 4×4×4 wavevectors, with the long-ranged forces of the Born charges. A mode's diffusivity sums its couplings to the others by the heat flux, and we gave that sum's delta function a Gaussian's standard deviation of 1.5 meV, which is four spacings of the lower half of the modes. The modes have Bose–Einstein statistics, and the structure is frozen at every temperature. Anharmonicity, the long free paths of sound waves, any electrons' heat and a film's interfaces are left out.", "known_error": "It usually reads low, and it failed its check on films. For about 55 bulk oxide glasses at room temperature, it gave a median 0.8 of the measured value, and 0.65 to 1.1 for eight in ten. About a quarter of those were measured as diffusivities, which we multiplied by our own heat capacities. For 19 oxide and nitride films the median was 0.8 too, but that range was 0.5 to 1.6, and it predicted the changes between one laboratory's films no better than assuming none. In–Zn and In–Ga–Zn oxides read 0.45 to 0.75, and no oxide of Hf or Zr could be checked. Other temperatures are nearly unchecked, and the cold values can be much lower still, as Si₃N₄'s was at 100 K.", "at_300_k_w_per_m_k": 1.07, "along_x_y_and_z_at_300_k_w_per_m_k": [1.13, 1.12, 0.956], "by_temperature_w_per_m_k": {"100 K": 0.488, "150 K": 0.712, "200 K": 0.871, "250 K": 0.985, "300 K": 1.07, "400 K": 1.18, "500 K": 1.25, "600 K": 1.29}}, "dielectric_response": {"method": "Perturbation theory in r²SCAN+rVV10 by our DFT code, on a shifted 2×2×2 mesh, with the ions' part from the harmonic modes at Γ. One soft mode can dominate that part in a cell.", "known_error": "These weren't themselves checked against measurements. In 356 oxide cells both constants were a median 2% above those of a method in VASP, whose static constant erred by about 25% against measured oxides. That one was 1.6 to 1.8 times too high for five of nine films with much La or Zr, and only 0.4 to 0.6 of the four highest measured constants, those of Nb₂O₅, SrTa₂O₆, LaLuO₃ and a bismuth borate.", "electronic_dielectric_constant": 2.87, "static_dielectric_constant": 8.55, "mean_born_charges_e": {"B": 2.19, "Ca": 2.39, "Mg": 2.04, "N": -2.12, "O": -1.8, "Si": 3.17}}, "run_times": ["r²SCAN+rVV10 relaxation, perturbation theory with a field and Allen–Feldman sums in our DFT code (100 atoms): 410 s on 16 vCPUs (AMD EPYC)."]}